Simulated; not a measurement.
{"formula": "Nb3WMo4", "space_group": "P4/mmm", "property": "electric field gradients and quadrupole couplings", "method": {"name": "r²SCAN", "program": "dft", "known_error": "In our tests on 74 crystals, 83 quadrupole couplings of various elements lay typically 10% from the measured ones, and within 25% four times in five, though small ones can be far off."}, "notes": ["The gradients are for atoms at rest. Vzz is the tensor's principal value of largest size. A coupling is the size of eQVzz/h, for the isotope's tabulated quadrupole moment Q (Stone, IAEA, INDC(NDS)-0833, 2021). A site's number counts its element's sites in the structure's order.", "Spin–orbit coupling is left out, which can move the gradients at and beside W. In our tests it moved some heavy elements' by next to nothing, and Bi's in Bi₂Se₃ by over half.", "We haven't compared a gradient at W with measurement, so the known error doesn't cover it."], "caution": "Some of these results are doubtful; see the notes after them.", "structure": {"cell": {"a": 4.529, "c": 6.406}, "sites": [["Nb", "1a", 0, 0, 0], ["Nb", "1b", 0, 0, 0.5], ["Nb", "1c", 0.5, 0.5, 0], ["W", "1d", 0.5, 0.5, 0.5], ["Mo", "4i", 0, 0.5, 0.2528]], "relaxed_in": "r²SCAN", "starting_structure": "a guess, made by putting other elements into another crystal's structure, and relaxing or resizing it with learned potentials"}, "values": {"sites": {"Nb1": {"Vzz_1e21_V_per_m2": 0.62, "asymmetry": 0.0, "Vzz_axis": "along c", "isotope": "93Nb", "quadrupole_coupling_size_MHz": 4.78, "highest_NQR_line_MHz": 0.797}, "Nb2": {"Vzz_1e21_V_per_m2": -0.74, "asymmetry": 0.0, "Vzz_axis": "along c", "isotope": "93Nb", "quadrupole_coupling_size_MHz": 5.76, "highest_NQR_line_MHz": 0.961}, "Nb3": {"Vzz_1e21_V_per_m2": 0.76, "asymmetry": 0.0, "Vzz_axis": "along c", "isotope": "93Nb", "quadrupole_coupling_size_MHz": 5.87, "highest_NQR_line_MHz": 0.978}, "W": {"Vzz_1e21_V_per_m2": -1.55, "asymmetry": 0.0}, "Mo": {"Vzz_1e21_V_per_m2": -1.73, "asymmetry": 0.98, "isotope": "95Mo", "quadrupole_coupling_size_MHz": 0.919, "highest_NQR_line_MHz": 0.244}}}, "ground_state": {"method": "r²SCAN", "program": "dft", "energy_above_hull_meV_per_atom": 1, "magnetic_order": "none"}, "notes_on_the_results": {"notes": ["At Nb1, a coarser mesh of k-points changes the gradient by 12%.", "At Nb2, a coarser mesh of k-points changes the gradient by 14%.", "At Nb3, a coarser mesh of k-points changes the gradient by 16%.", "By Löwdin's projections, Nb1's d orbitals hold 4.26 electrons, and dxy + dx²−y² − (dxz + dyz)/2 − dz² is +0.01, with z along the axis of Vzz; Nb2's d orbitals hold 4.28 electrons, and dxy + dx²−y² − (dxz + dyz)/2 − dz² is −0.02, with z along the axis of Vzz; Nb3's d orbitals hold 4.28 electrons, and dxy + dx²−y² − (dxz + dyz)/2 − dz² is +0.02, with z along the axis of Vzz. These counts move charge from anions to cations, so they compare only between sites with like neighbours, and to about 0.03 electron. A positive imbalance makes Vzz more positive, but uneven p orbitals, which aren't counted, often outweigh it.", "At W and Mo, a coarser mesh of k-points may change the gradient by up to a quarter, or by 0.04 × 10²¹ V/m² where it is small.", "Where the asymmetry is near 1, Vzz's sign and axis say little.", "The remaining notes are on the crystal's structure and ground state.", "Learned potentials relaxed some other structures of this formula and put them higher, and DFT didn't calculate them, so one may still be lower."]}, "run_times": {"this_property": ["r²SCAN single point with electric field gradients (8 atoms, 2,916 k-points): 15 s on 16 vCPUs (AMD EPYC).", "r²SCAN single point with electric field gradients (8 atoms, 1,372 k-points): 19 s on 4 vCPUs (AMD EPYC).", "r²SCAN single point (8 atoms, 640 k-points): 14 s on 4 vCPUs (AMD EPYC).", "Together these used 6.2 vCPU-minutes."]}}